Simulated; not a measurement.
{"formula": "Fe3Al", "space_group": "Fm-3m", "property": "core-level shift in X-ray photoemission", "of": {"line": "Fe 2p", "reference": "LaFePO, in space group 129"}, "method": {"name": "r²SCAN without spin–orbit coupling, with a core electron lifted to the Fermi level on one atom in a supercell of 32 atoms, and the valence electrons relaxed (ΔSCF). Our own script subtracts the reference crystal's result", "program": "VASP 6.6.1", "known_error": "Our only tests on magnets were ten lines of Fe, Co, Ni, NiO, Co₃Sn₂S₂, CuBi₂O₄ and VN (to which r²SCAN gives moments), of which divalent Cu's lay 1.5 eV below the measured one, and the others from 0.7 below to 0.4 above, while in ionic oxides without moments most lines were about 1 eV too high."}, "notes": ["The sites of Fe are numbered as the structure lists them, and a value without a site is the mean over its atoms.", "A positive shift is a higher binding energy than the reference's. The initial-state part is from the level's depth in the ground state, and the screening part is positive where the hole is screened less well than in the reference. Satellites, vibrations and surfaces are left out.", "The level's depth is from the crystal's own cell, and the screening part from two runs of the supercell with the same settings, with the hole and without. There the hole's atom is a species of its own, and the others may have softer PAW files.", "The reference was calculated at its structure as relaxed in r²SCAN.", "The remaining notes are on the crystal's structure and ground state.", "A real form can lie above another if it is made at high pressure or temperature. DFT can also misrank two forms, as r²SCAN puts rutile above anatase, and hcp Co above bcc.", "r²SCAN puts the magnetic metals Cr, Fe and Co too low in energy beside many of their compounds, so one that has been made can seem unstable, most of all where that element is among its competing phases.", "r²SCAN can give a metal moments that are too large, or that the real one lacks, and can choose the wrong order."], "caution": "The crystal's structure or ground state is in some doubt; see the notes after the results.", "structure": {"cell": {"a": 5.785}, "sites": [["Fe", "4a", 0, 0, 0], ["Fe", "8c", 0.25, 0.25, 0.25], ["Al", "4b", 0.5, 0.5, 0.5]], "relaxed_in": "r²SCAN", "starting_structure": "a calculated one from the Materials Project"}, "values": {"binding_energy_from_the_fermi_level_eV": 707.06, "binding_energy_shift_eV": 0.26, "initial_state_part_eV": 0.25, "screening_part_eV": 0.01, "binding_energy_from_the_fermi_level_by_site_eV": {"Fe1": 707.28, "Fe2": 706.95}, "binding_energy_shift_by_site_eV": {"Fe1": 0.48, "Fe2": 0.15}, "initial_state_part_by_site_eV": {"Fe1": 0.05, "Fe2": 0.35}, "screening_part_by_site_eV": {"Fe1": 0.42, "Fe2": -0.2}, "counted_from": "the Fermi level", "reference_counted_from": "the Fermi level"}, "ground_state": {"method": "r²SCAN", "program": "our DFT code", "energy_above_hull_meV_per_atom": 46, "magnetic_order": "ferromagnetic"}, "notes_on_the_results": {"notes": ["The spins were started in the crystal's ferromagnetic order. The reference, LaFePO, is calculated with no moments allowed, so any shift includes what the moments themselves do. The calculated moment on Fe, if it is real, would split the line into a multiplet. That is left out, since the level is averaged over both spins, so a spectrum's tallest peak may lie elsewhere. The hole changes its atom's valence moment from 2.7 to 2.0 μB at Fe1 and from 2.6 to 1.4 μB at Fe2. A real line then has satellites, and this is the energy of its best screened part.", "The remaining notes are on the crystal's structure and ground state.", "The crystal lies 46 meV per atom above another structure of this formula, one from our own calculations in space group R-3m."]}, "run_times": {"this_property": ["VASP, r²SCAN ground state with its core levels, 2 runs: 77 s (4 atoms, 16×16×16 k-mesh, spin-polarised) and 13 min (8 atoms, 648 k-points) on 16 vCPUs (AMD EPYC).", "VASP, r²SCAN ΔSCF core-level binding energy from a ground state and a core-hole run, 3 runs: from 8.1 min (32 atoms, 4×4×4 k-mesh, spin-polarised) to 51 min (64 atoms, 3×3×3 k-mesh) on 16 vCPUs, summing to 68 min.", "Together these used 22 vCPU-hours.", "Its runs, timed or not, include those on its reference."]}}